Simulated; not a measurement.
{"formula": "NdMo6S8", "space_group": "R-3", "property": "orbital make-up of the electronic states", "method": {"name": "r²SCAN, with Löwdin's projections of the states", "program": "our DFT code", "known_error": "In our tests on 61 crystals, our DFT code and VASP agreed within 0.05 eV on a centre and 1 point on a share nine times in ten, but another choice of orbitals often changes a share by 10 to 60% of itself, and typically moves a centre by 0.1 eV, or by 0.3 for an early metal's d and 0.7 for a metal's p."}, "notes": ["Our DFT code projects the states on free atoms' orbitals, made orthogonal by Löwdin's method, and our own script averages over energy, so counts and shares are approximate.", "A shell's centre is the mean energy of the middle 80% of its filled states, over all its element's atoms, and its marks are the means around their 10% and 90% points. Its count includes its share of the bonds, so a formally empty shell has one too.", "Energies are from the Fermi level, and states are counted down to −17 eV. A shell may have gaps between its marks, so its centre is a mean and needn't be a level. Weight in a distant band can pull a mark far out, and the centre too.", "Densities of states are of both spins, and are converged to about 5%, except beside narrow peaks and in dips. Those at the Fermi level are averaged over about 0.1 eV, so beside a steep edge they take in its tail.", "The rest of the states lies in shells that aren't named, such as most elements' outer s, or in no orbital, as between the atoms. Most metals' empty p shells aren't projected on, so their neighbours' counts and shares take in part of that weight.", "The d shell of Nd is wide enough to take in part of the neighbours' states, so its weight in the filled states and at the Fermi level can be too high.", "The remaining notes are on the crystal's structure and ground state.", "Nd is calculated as trivalent, with its 4f electrons held in the core, so their moment and levels are left out. Its PAW file is pslibrary's, regenerated with an added f projector that was set by agreement with VASP."], "values": {"filled_shells": {"Nd 5d": {"electrons_per_atom": 1.7, "centre_eV": null, "lower_mark_eV": null, "upper_mark_eV": -0.7}, "Mo 4d": {"electrons_per_atom": 5.2, "centre_eV": -2.62, "lower_mark_eV": -6.9, "upper_mark_eV": -0.5}, "S 3p": {"electrons_per_atom": 4.5, "centre_eV": -3.92, "lower_mark_eV": -5.8, "upper_mark_eV": -1.6}}, "states_at_the_fermi_level_per_eV_per_atom": 0.4, "mean_states_per_eV_per_atom_in_ranges_from_the_fermi_level": {"−1.5 to 0 eV": 0.75, "−0.3 to 0 eV": 0.62, "0 to 0.3 eV": 0.22, "0 to 1.5 eV": 0.11}, "shares_at_the_fermi_level_percent": {"Mo 4d": 68, "S 3p": 25, "Nd 5d": 3, "the rest": 4}, "states_at_the_fermi_level_per_eV_per_atom_of_its_element": {"Nd 5d": 0.15, "Mo 4d": 0.68, "S 3p": 0.18}}, "structure": {"cell": {"a": 9.166, "c": 11.486}, "sites": [["Nd", "3a", 0, 0, 0], ["Mo", "18f", 0.016, 0.1743, 0.4038], ["S", "6c", 0, 0, 0.2429], ["S", "18f", 0.0015, 0.3763, 0.2507]], "relaxed_in": "r²SCAN", "starting_structure": "a calculated one from the Materials Project"}, "ground_state": {"method": "r²SCAN", "program": "our DFT code", "energy_above_hull_meV_per_atom": 0, "magnetic_order_without_4f_moments": "none"}, "notes_on_the_results": {"notes": ["Part of Nd 5d lies far down, among the s bands, which pull its lower mark down to −12.0 eV, and can pull its centre too, which comes out at −4.41 eV, so neither is given as a value.", "Within 1.5 eV of the Fermi level the density of states, per eV and atom and averaged over about 0.1 eV, is highest (0.94) at −0.60 eV. It stays above half of that from −1.53 to −0.43 eV, which reaches beyond those 1.5 eV. Unaveraged, it is under 0.002, as in a gap or a very light band, from about +0.23 to +1.18 eV.", "The remaining notes are on the crystal's structure and ground state.", "The ground state's Fermi level lies about 0.2 eV below a gap of about 1.0 eV, with 1 hole between them for every 15 atoms."]}, "run_times": {"this_property": ["Our DFT code, r²SCAN single point with density of states (15 atoms, 6×6×6 k-mesh, 10×10×10 k-mesh for the density of states): 37 s on 16 vCPUs (AMD EPYC)."]}}